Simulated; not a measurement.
{"formula": "NiPtGa", "space_group": "Pnma", "property": "orbital make-up of the electronic states", "method": {"name": "r²SCAN, with Löwdin's projections of the states", "program": "our DFT code", "known_error": "In our tests on 61 crystals, our DFT code and VASP agreed within 0.05 eV on a centre and 1 point on a share nine times in ten, but another choice of orbitals often changes a share by 10 to 60% of itself, and typically moves a centre by 0.1 eV, or by 0.3 for an early metal's d and 0.7 for a metal's p."}, "notes": ["Our DFT code projects the states on free atoms' orbitals, made orthogonal by Löwdin's method, and our own script averages over energy, so counts and shares are approximate.", "A shell's centre is the mean energy of the middle 80% of its filled states, over all its element's atoms, and its marks are the means around their 10% and 90% points. Its count includes its share of the bonds, so a formally empty shell has one too.", "Energies are from the Fermi level, and states are counted down to −12 eV, or −17 for Ga 4s and Ga 4p. A shell may have gaps between its marks, so its centre is a mean and needn't be a level. Weight in a distant band can pull a mark far out, and the centre too.", "Densities of states are of both spins, and are converged to about 5%, except beside narrow peaks and in dips. Those at the Fermi level are averaged over about 0.1 eV, so beside a steep edge they take in its tail.", "The rest of the states lies in shells that aren't named, such as most elements' outer s, or in no orbital, as between the atoms. Most metals' empty p shells aren't projected on, so their neighbours' counts and shares take in part of that weight.", "These states are calculated without spin–orbit coupling, which would split Pt 5d."], "caution": "The crystal's structure or ground state is in some doubt; see the notes after the results.", "values": {"filled_shells": {"Ni 3d": {"electrons_per_atom": 8.9, "centre_eV": -1.62, "lower_mark_eV": -3.6, "upper_mark_eV": -0.7}, "Pt 5d": {"electrons_per_atom": 9.0, "centre_eV": -3.81, "lower_mark_eV": -6.1, "upper_mark_eV": -1.3}, "Ga 4s": {"electrons_per_atom": 1.2, "centre_eV": -7.62, "lower_mark_eV": -10.0, "upper_mark_eV": -2.4}, "Ga 4p": {"electrons_per_atom": 2.3, "centre_eV": -4.47, "lower_mark_eV": -8.0, "upper_mark_eV": -1.4}}, "states_at_the_fermi_level_per_eV_per_atom": 0.48, "mean_states_per_eV_per_atom_in_ranges_from_the_fermi_level": {"−1.5 to 0 eV": 1.36, "−0.3 to 0 eV": 0.49, "0 to 0.3 eV": 0.41, "0 to 1.5 eV": 0.33}, "shares_at_the_fermi_level_percent": {"Ni 3d": 51, "Pt 5d": 22, "Ga 4p": 17, "Ga 4s": 4, "the rest": 6}, "states_at_the_fermi_level_per_eV_per_atom_of_its_element": {"Ni 3d": 0.75, "Pt 5d": 0.32, "Ga 4s": 0.054, "Ga 4p": 0.25}}, "structure": {"cell": {"a": 5.412, "b": 3.91, "c": 7.502}, "sites": [["Ni", "4c", 0.1614, 0.25, 0.0692], ["Pt", "4c", 0.0461, 0.25, 0.7186], ["Ga", "4c", 0.213, 0.25, 0.3985]], "relaxed_in": "r²SCAN", "starting_structure": "a calculated one from the Open Quantum Materials Database"}, "ground_state": {"method": "r²SCAN", "program": "our DFT code", "energy_above_hull_meV_per_atom": 18, "magnetic_order": "none"}, "notes_on_the_results": {"notes": ["Within 1.5 eV of the Fermi level the density of states, per eV and atom and averaged over about 0.1 eV, is highest (2.47) at −1.30 eV. It stays above half of that from −1.78 to −0.83 eV, which reaches beyond those 1.5 eV. Within 1.5 eV of the Fermi level it is lowest (0.21) at +0.55 eV.", "The remaining notes are on the crystal's structure and ground state.", "Another structure of this formula, one from OQMD in space group C2/m, lies 7 meV per atom below the crystal."]}, "run_times": {"this_property": ["Our DFT code, r²SCAN single point with density of states (12 atoms, 315 k-points, 1,836-point k-mesh for the density of states): 34 s on 16 vCPUs (AMD EPYC)."]}}